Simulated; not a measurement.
{"series": "on amorphous SiO₂ with 4.1 OH per nm²: first SiL₄ binds at O–H and loses L as HL; then the grafted group loses L as HL to another O–H; and in this step the grafted group loses L as HL to another O–H", "what_changes": "the ligand L", "about": "These values are gathered from the members' own records, and the series may have further members that aren't given here. A pair of members is compared in the methods that have both. The methods disagree on it if two put it in opposite orders, each by more than any stated margin, and it's otherwise too close to tell if one is within that margin. Signs are counted likewise. A percentage is null where the mean size is within the margin. Agreement between methods doesn't show that they're right.", "quantities": [{"quantity": "the barrier from the lowest earlier minimum on the surface to the saddle, in eV", "methods_and_checks": ["Plane-wave PAW DFT on slabs in the DFT code, with no zero-point terms. A learned potential proposed the structures, r²SCAN+rVV10 converged them, and any other method is a single point on those. This sort of step missed our check against measurements. Against 4 measured apparent activation energies, of silanes with silica's OH and of water with Al–CH₃, with zero-point terms added, r²SCAN+rVV10 was off by 0.27 eV on average (31% of their mean size), and too low in 2. On the same structures the error was 0.26 eV (30%) in HSE06-D3(BJ), 0.28 eV (33%) in rev-vdW-DF2, 0.48 eV (56%) in RPBE. Of 5 differences over 0.3 eV between those cases, r²SCAN+rVV10 had the right sign in 3, and was off by 0.45 eV (55%) on average. One reference was measured in supercritical CO₂, and one is our slope through two measured rates. No barrier of a metal precursor, or on a nitride, was checked. As a rough test of energies, one molecule's ligand exchanges in r²SCAN+rVV10 released this share of a whole cycle's measured heat, which includes the film's condensation: 72% for Al₂O₃. RPBE has no dispersion term, so can put a state that dispersion binds, as it does a large adsorbed molecule, far too high. The methods' agreement is therefore also counted without it. A value “on a cluster” is a hybrid's on the slab, corrected to the named method on a cluster that is cut from it, and so isn't independent of that hybrid's."], "members": [{"member": "Cl", "note": "Its own record lists a doubt. Its step draws two distant sites together, and its energies may be far lower at a closer pair. Its first exchange was kept to paired silanols, and so may be at another site than that exchange's own record has. It lies at whichever site of one amorphous patch its own search chose, so a difference from another member can be that of their sites.", "r²SCAN+rVV10": 1.96, "CCSD(T) on a cluster": 2.11, "HSE06-D3(BJ)": 2.05, "rev-vdW-DF2": 1.89, "RPBE": 2.22, "ωB97M-V": 2.03}, {"member": "OEt", "note": "Its own record lists a doubt. Its step draws two distant sites together, and its energies may be far lower at a closer pair. Its first exchange was kept to paired silanols, and so may be at another site than that exchange's own record has. It lies at whichever site of one amorphous patch its own search chose, so a difference from another member can be that of their sites.", "r²SCAN+rVV10": 1.81, "CCSD(T) on a cluster": 1.87, "HSE06-D3(BJ)": 1.87, "rev-vdW-DF2": 1.72, "RPBE": 2.07, "ωB97M-V": 1.8}], "agreement": {"margin": 0.03, "all methods but CCSD(T) on a cluster and RPBE": {"on_each_member's_sign": {"agree": 2, "disagree": 0}, "on_each_pair's_order": {"agree": 1, "disagree": 0}}, "all methods": {"on_each_member's_sign": {"agree": 2, "disagree": 0}, "on_each_pair's_order": {"agree": 1, "disagree": 0}}, "HSE06-D3(BJ) against r²SCAN+rVV10": {"on_each_member's_sign": {"agree": 2, "disagree": 0}, "on_each_pair's_order": {"agree": 1, "disagree": 0}, "mean_difference": 0.075, "mean_absolute_difference_as_percent_of_the_mean_size": 4.0, "mean_absolute_difference_in_changes_between_members_as_percent_of_their_mean_size": 20.0}, "rev-vdW-DF2 against r²SCAN+rVV10": {"on_each_member's_sign": {"agree": 2, "disagree": 0}, "on_each_pair's_order": {"agree": 1, "disagree": 0}, "mean_difference": -0.08, "mean_absolute_difference_as_percent_of_the_mean_size": 4.2, "mean_absolute_difference_in_changes_between_members_as_percent_of_their_mean_size": 13.3}, "ωB97M-V against r²SCAN+rVV10": {"on_each_member's_sign": {"agree": 2, "disagree": 0}, "on_each_pair's_order": {"agree": 1, "disagree": 0}, "mean_difference": 0.03, "mean_absolute_difference_as_percent_of_the_mean_size": 2.1, "mean_absolute_difference_in_changes_between_members_as_percent_of_their_mean_size": 53.3}, "CCSD(T) on a cluster against r²SCAN+rVV10": {"on_each_member's_sign": {"agree": 2, "disagree": 0}, "on_each_pair's_order": {"agree": 1, "disagree": 0}, "mean_difference": 0.105, "mean_absolute_difference_as_percent_of_the_mean_size": 5.6, "mean_absolute_difference_in_changes_between_members_as_percent_of_their_mean_size": 60.0}, "RPBE against r²SCAN+rVV10": {"on_each_member's_sign": {"agree": 2, "disagree": 0}, "on_each_pair's_order": {"agree": 1, "disagree": 0}, "mean_difference": 0.26, "mean_absolute_difference_as_percent_of_the_mean_size": 13.8, "mean_absolute_difference_in_changes_between_members_as_percent_of_their_mean_size": 0.0}}}, {"quantity": "the largest rise on the whole way from the reactants to the products, any desorption included, in eV", "methods_and_checks": ["Plane-wave PAW DFT on slabs in the DFT code, with no zero-point terms. A learned potential proposed the structures, r²SCAN+rVV10 converged them, and any other method is a single point on those. This sort of step missed our check against measurements. Against 4 measured apparent activation energies, of silanes with silica's OH and of water with Al–CH₃, with zero-point terms added, r²SCAN+rVV10 was off by 0.27 eV on average (31% of their mean size), and too low in 2. On the same structures the error was 0.26 eV (30%) in HSE06-D3(BJ), 0.28 eV (33%) in rev-vdW-DF2, 0.48 eV (56%) in RPBE. Of 5 differences over 0.3 eV between those cases, r²SCAN+rVV10 had the right sign in 3, and was off by 0.45 eV (55%) on average. One reference was measured in supercritical CO₂, and one is our slope through two measured rates. No barrier of a metal precursor, or on a nitride, was checked. As a rough test of energies, one molecule's ligand exchanges in r²SCAN+rVV10 released this share of a whole cycle's measured heat, which includes the film's condensation: 72% for Al₂O₃. RPBE has no dispersion term, so can put a state that dispersion binds, as it does a large adsorbed molecule, far too high. The methods' agreement is therefore also counted without it. A value “on a cluster” is a hybrid's on the slab, corrected to the named method on a cluster that is cut from it, and so isn't independent of that hybrid's."], "members": [{"member": "Cl", "note": "Its own record lists a doubt. Its step draws two distant sites together, and its energies may be far lower at a closer pair. Its first exchange was kept to paired silanols, and so may be at another site than that exchange's own record has. It lies at whichever site of one amorphous patch its own search chose, so a difference from another member can be that of their sites.", "r²SCAN+rVV10": 1.96, "CCSD(T) on a cluster": 2.11, "HSE06-D3(BJ)": 2.05, "rev-vdW-DF2": 1.89, "RPBE": 2.22, "ωB97M-V": 2.03}, {"member": "OEt", "note": "Its own record lists a doubt. Its step draws two distant sites together, and its energies may be far lower at a closer pair. Its first exchange was kept to paired silanols, and so may be at another site than that exchange's own record has. It lies at whichever site of one amorphous patch its own search chose, so a difference from another member can be that of their sites.", "r²SCAN+rVV10": 1.81, "CCSD(T) on a cluster": 1.87, "HSE06-D3(BJ)": 1.87, "rev-vdW-DF2": 1.72, "RPBE": 2.07, "ωB97M-V": 1.8}], "agreement": {"margin": 0.03, "all methods but CCSD(T) on a cluster and RPBE": {"on_each_member's_sign": {"agree": 2, "disagree": 0}, "on_each_pair's_order": {"agree": 1, "disagree": 0}}, "all methods": {"on_each_member's_sign": {"agree": 2, "disagree": 0}, "on_each_pair's_order": {"agree": 1, "disagree": 0}}, "HSE06-D3(BJ) against r²SCAN+rVV10": {"on_each_member's_sign": {"agree": 2, "disagree": 0}, "on_each_pair's_order": {"agree": 1, "disagree": 0}, "mean_difference": 0.075, "mean_absolute_difference_as_percent_of_the_mean_size": 4.0, "mean_absolute_difference_in_changes_between_members_as_percent_of_their_mean_size": 20.0}, "rev-vdW-DF2 against r²SCAN+rVV10": {"on_each_member's_sign": {"agree": 2, "disagree": 0}, "on_each_pair's_order": {"agree": 1, "disagree": 0}, "mean_difference": -0.08, "mean_absolute_difference_as_percent_of_the_mean_size": 4.2, "mean_absolute_difference_in_changes_between_members_as_percent_of_their_mean_size": 13.3}, "ωB97M-V against r²SCAN+rVV10": {"on_each_member's_sign": {"agree": 2, "disagree": 0}, "on_each_pair's_order": {"agree": 1, "disagree": 0}, "mean_difference": 0.03, "mean_absolute_difference_as_percent_of_the_mean_size": 2.1, "mean_absolute_difference_in_changes_between_members_as_percent_of_their_mean_size": 53.3}, "CCSD(T) on a cluster against r²SCAN+rVV10": {"on_each_member's_sign": {"agree": 2, "disagree": 0}, "on_each_pair's_order": {"agree": 1, "disagree": 0}, "mean_difference": 0.105, "mean_absolute_difference_as_percent_of_the_mean_size": 5.6, "mean_absolute_difference_in_changes_between_members_as_percent_of_their_mean_size": 60.0}, "RPBE against r²SCAN+rVV10": {"on_each_member's_sign": {"agree": 2, "disagree": 0}, "on_each_pair's_order": {"agree": 1, "disagree": 0}, "mean_difference": 0.26, "mean_absolute_difference_as_percent_of_the_mean_size": 13.8, "mean_absolute_difference_in_changes_between_members_as_percent_of_their_mean_size": 0.0}}}, {"quantity": "the reaction energy, in eV", "methods_and_checks": ["Plane-wave PAW DFT on slabs in the DFT code, with no zero-point terms. A learned potential proposed the structures, r²SCAN+rVV10 converged them, and any other method is a single point on those. This sort of step missed our check against measurements. Against 4 measured apparent activation energies, of silanes with silica's OH and of water with Al–CH₃, with zero-point terms added, r²SCAN+rVV10 was off by 0.27 eV on average (31% of their mean size), and too low in 2. On the same structures the error was 0.26 eV (30%) in HSE06-D3(BJ), 0.28 eV (33%) in rev-vdW-DF2, 0.48 eV (56%) in RPBE. Of 5 differences over 0.3 eV between those cases, r²SCAN+rVV10 had the right sign in 3, and was off by 0.45 eV (55%) on average. One reference was measured in supercritical CO₂, and one is our slope through two measured rates. No barrier of a metal precursor, or on a nitride, was checked. As a rough test of energies, one molecule's ligand exchanges in r²SCAN+rVV10 released this share of a whole cycle's measured heat, which includes the film's condensation: 72% for Al₂O₃. RPBE has no dispersion term, so can put a state that dispersion binds, as it does a large adsorbed molecule, far too high. The methods' agreement is therefore also counted without it. A value “on a cluster” is a hybrid's on the slab, corrected to the named method on a cluster that is cut from it, and so isn't independent of that hybrid's."], "members": [{"member": "Cl", "note": "Its own record lists a doubt. Its step draws two distant sites together, and its energies may be far lower at a closer pair. Its first exchange was kept to paired silanols, and so may be at another site than that exchange's own record has. It lies at whichever site of one amorphous patch its own search chose, so a difference from another member can be that of their sites.", "r²SCAN+rVV10": 1.07, "CCSD(T) on a cluster": 0.97, "HSE06-D3(BJ)": 1.15, "rev-vdW-DF2": 1.01, "RPBE": 0.97, "ωB97M-V": 1.0}, {"member": "OEt", "note": "Its own record lists a doubt. Its step draws two distant sites together, and its energies may be far lower at a closer pair. Its first exchange was kept to paired silanols, and so may be at another site than that exchange's own record has. It lies at whichever site of one amorphous patch its own search chose, so a difference from another member can be that of their sites.", "r²SCAN+rVV10": 1.58, "HSE06-D3(BJ)": 1.59, "rev-vdW-DF2": 1.46, "RPBE": 1.04, "ωB97M-V": 1.54}], "agreement": {"margin": 0.03, "all methods but CCSD(T) on a cluster and RPBE": {"on_each_member's_sign": {"agree": 2, "disagree": 0}, "on_each_pair's_order": {"agree": 1, "disagree": 0}}, "all methods": {"on_each_member's_sign": {"agree": 2, "disagree": 0}, "on_each_pair's_order": {"agree": 1, "disagree": 0}}, "HSE06-D3(BJ) against r²SCAN+rVV10": {"on_each_member's_sign": {"agree": 2, "disagree": 0}, "on_each_pair's_order": {"agree": 1, "disagree": 0}, "mean_difference": 0.045, "mean_absolute_difference_as_percent_of_the_mean_size": 3.4, "mean_absolute_difference_in_changes_between_members_as_percent_of_their_mean_size": 13.7}, "rev-vdW-DF2 against r²SCAN+rVV10": {"on_each_member's_sign": {"agree": 2, "disagree": 0}, "on_each_pair's_order": {"agree": 1, "disagree": 0}, "mean_difference": -0.09, "mean_absolute_difference_as_percent_of_the_mean_size": 6.8, "mean_absolute_difference_in_changes_between_members_as_percent_of_their_mean_size": 11.8}, "ωB97M-V against r²SCAN+rVV10": {"on_each_member's_sign": {"agree": 2, "disagree": 0}, "on_each_pair's_order": {"agree": 1, "disagree": 0}, "mean_difference": -0.055, "mean_absolute_difference_as_percent_of_the_mean_size": 4.2, "mean_absolute_difference_in_changes_between_members_as_percent_of_their_mean_size": 5.9}, "RPBE against r²SCAN+rVV10": {"on_each_member's_sign": {"agree": 2, "disagree": 0}, "on_each_pair's_order": {"agree": 1, "disagree": 0}, "mean_difference": -0.32, "mean_absolute_difference_as_percent_of_the_mean_size": 24.2, "mean_absolute_difference_in_changes_between_members_as_percent_of_their_mean_size": 86.3}}}]}